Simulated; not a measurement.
{"formula": "Ca3NiMnO6", "space_group": "R-3c", "property": "magnetic ground state among collinear orders", "method": {"name": "r²SCAN+U (U = 2.4 eV on Ni and 1.7 eV on Mn)", "program": "dft", "known_error": "On oxides and halides with a U in our tests, it told rightly whether a magnet has a net moment or is an antiferromagnet in 158 of 184, missed measured ordered moments by 0.3 μB on average, and gave an order to 10 of 11 that really have none. Its competing phases and elements may have used one too. Put on one zero, their energies agreed within 0.13 meV per atom in nine of ten, but about one magnetic run in fifty ended in another state."}, "notes": ["The moments are spins alone, and a site's is that within a sphere whose radius is about 0.4 of its atom's shortest bond.", "In our tests on oxides, the gap in r²SCAN with a U missed measured ones by 0.5 eV on average, and was about as often too wide as too narrow."], "caution": "Some of these results are doubtful; see the notes after them.", "structure": {"cell": {"a": 9.104, "c": 10.544}, "sites": [["Ca", "18e", 0.362, 0, 0.25], ["Ni", "6a", 0, 0, 0.25], ["Mn", "6b", 0, 0, 0], ["O", "36f", 0.0302, 0.1799, 0.3916]], "relaxed_in": "r²SCAN+U (U = 2.4 eV on Ni and 1.7 eV on Mn)", "starting_structure": "a calculated one from the Materials Project"}, "values": {"magnetic_order": "ferrimagnetic", "kind_of_order_is_decided_in_this_method": false, "net_moment_μB_per_formula_unit": 1.0, "magnetisation_T": 0.092, "site_moments_μB": {"Ni": -1.66, "Mn": 2.58, "O": -0.04}, "list_of_orders": [{"order": "spins opposed in all of the Mn–Ni pairs at 2.63 Å, none of the Ni–Ni pairs at 5.26 Å and 1/3 of the Mn–Ni pairs at 5.34 Å", "energy_meV_per_magnetic_atom": -15.2}, {"order": "the ground state's order (spins opposed in all of the Mn–Ni pairs at 2.63 Å, none of the Ni–Ni pairs at 5.26 Å and all of the Mn–Ni pairs at 5.34 Å)", "energy_meV_per_magnetic_atom": -14.7}, {"order": "spins opposed in half of the Mn–Ni pairs at 2.63 Å, none of the Ni–Ni pairs at 5.26 Å and half of the Mn–Ni pairs at 5.34 Å", "energy_meV_per_magnetic_atom": -9.0}, {"order": "parallel spins", "energy_meV_per_magnetic_atom": 0}]}, "measured": ["The measured magnetic order is antiferromagnetic, down to 2 K, by heat capacity and susceptibility, on a polycrystal (Rayaprol et al., arXiv:cond-mat/0405639, 2004).", "A real order can be non-collinear, or repeat over a longer distance than any of the few arrangements that are calculated.", "Measured: ordered moment 1.4 μB (for Ni, neutron powder diffraction).", "Measured: ordered moment 2.2 μB (for Mn, neutron powder diffraction)."], "ground_state": {"method": "r²SCAN+U", "program": "dft", "energy_above_hull_meV_per_atom": 2}, "notes_on_the_results": {"notes": ["By their coarse meshes of k-points, the list's energies can be several meV off.", "The magnetic order is undecided, since the lowest states are too close to rank with confidence. One of them has opposed spins and no net moment, and the values are for another. Spins are opposed in all of the Mn–Ni pairs at 2.64 Å.", "No state is clearly lower than this one, of those found from ten collinear starts. The list's distances and energies, per Ni or Mn atom, are from rougher runs with fewer k-points, on the structure relaxed from parallel spins. With the two compared states relaxed and with the full k-points, this state lies 15.1 meV per Ni or Mn atom below parallel spins. The gap depends on the order: in r²SCAN+U and on the same k-points, another state, with opposed spins and no net moment, has a gap that is 0.09 eV wider. The list leaves out further states, from −8.8 up.", "The electrons with a U may settle in several states, and this is the lowest that a search found in this cell."]}}